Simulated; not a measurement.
{"formula": "LiH2C5O4", "space_group": "P-1", "property": "band gap", "method": {"name": "HSE06, without phonons or spin–orbit coupling, but for the values that name the coupling", "program": "dft"}, "notes": ["Coordinates of k are in the reciprocal axes of the conventional cell."], "structure": {"cell": {"a": 5.067, "b": 7.146, "c": 7.271, "alpha": 83.01, "beta": 75.9, "gamma": 81.79}, "sites": [["Li", "2i", 0.2494, 0.0308, 0.387], ["H", "2i", 0.1775, 0.1654, 0.0439], ["H", "2i", 0.3523, 0.4382, 0.3339], ["C", "2i", 0.0985, 0.3135, 0.0262], ["C", "2i", 0.1472, 0.6208, 0.8538], ["C", "2i", 0.2501, 0.4278, 0.8815], ["C", "2i", 0.2762, 0.7684, 0.7056], ["C", "2i", 0.4934, 0.6768, 0.2317], ["O", "2i", 0.1217, 0.8976, 0.6405], ["O", "2i", 0.2997, 0.5827, 0.3378], ["O", "2i", 0.4643, 0.2412, 0.3427], ["O", "2i", 0.467, 0.8507, 0.2205]], "relaxed_in": "r²SCAN", "starting_structure": "a measured one from the Crystallography Open Database"}, "values": {"band_gap_eV": 4.24, "gap_type": "indirect", "valence_top_at": "zone-boundary point k = (0.5, 0, 0.5)", "conduction_bottom_at": "zone-boundary point k = (0.5, 0, 0)", "least_direct_gap_eV": 4.31, "least_direct_gap_at": "zone-boundary point k = (0.5, 0, 0.5)", "band_gap_with_spin_orbit_eV": 4.24}, "ground_state": {"method": "r²SCAN", "program": "dft", "energy_above_hull_meV_per_atom": 135, "band_gap_eV": 3.33, "magnetic_order": "none"}, "notes_on_the_results": {"notes": ["Spin–orbit coupling doesn't change the gap in r²SCAN on this structure, and so is taken not to change HSE06's."], "on_the_method": {"known_error": "In our tests on crystals other than halides to which it gave 4 to 6 eV, HSE06 missed 14 measured band gaps by 0.4 eV on average, nearly always too narrow, and 28 edges of absorption by as much, either way."}}, "run_times": {"this_property": ["HSE06 single point with band energies (24 atoms, 30 k-points, bands at 6 k-points): 20 s on 16 vCPUs (AMD EPYC).", "r²SCAN+SOC single point with band energies (24 atoms, 40 k-points, with a search for the band edges over many further k-points): 17 s on 16 vCPUs (AMD EPYC).", "Together these used 9.9 vCPU-minutes.", "Of these, the runs added for a study of the band edges with spin–orbit coupling (methods run: r²SCAN+SOC) used 4.5 vCPU-minutes.", "A calculation may also rest on runs that weren't added for it."]}}